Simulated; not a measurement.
{"material": "amorphous SiO₂/largely crystalline HfO₂ with an oxide layer of 75% Ta and 25% Al", "family": "dipole layers between amorphous silica and largely crystalline hafnia", "design": {"dopant": "Al", "codopant": "Ta", "share": 75}, "added_cations_1e14_per_cm2": {"Al": 1.81, "Ta": 5.44}, "method": "Learned potentials made this structure. NEP89 quenched the two films, and PET-MAD relaxed them, and then, with every mass set to 25 u, melted the middle of the stack at 5000 K, held it at 3200 K for 4.5 ps, cooled it to 1400 K in 9 ps and then to 100 K, and relaxed it. r²SCAN at 500 eV (PAW, Γ point, dipole correction) then relaxed it for up to 12 steps, towards 0.12 eV/Å. Atoms tagged 0 stayed where the potentials put them, and those tagged 2 moved as one body. The undoped stacks' and crystalline oxides' values were calculated beforehand in the DFT code, with the same PAW files. A threshold shift is the vacuum step of a blank, which is the same stack with a layer of HfO₂, less this stack's.", "check_against_measurements": "This method missed its check: for six elements, differences between mean shifts were 0.32 V off, where 0.25 was allowed and predicting no change gives 0.44. That supports a large change's direction, and not its size. The other quantities are unchecked. Measured with Al alone, in other stacks: +40 mV for each 10¹⁴/cm² (Suarez-Segovia et al., IEEE Electron Device Letters), and +0.12 V for 0.56 nm of its oxide (Zheng et al., IEEE Transactions on Electron Devices, 2022).", "limits": "There is no silicon channel, gate metal or fixed charge, and the layer was put at the interface by hand. The potentials have no explicit long-range electrostatics. PET-MAD's energies favour large dipoles more than r²SCAN's do, so it probably exaggerates differences between layers. The slab's free faces can set its gap. The melt's height is fixed by an assumed volume for each oxide, which the added thickness mostly repeats.", "note": "This is one small glass. Its step scatters from glass to glass by 0.6 to 1.2 V, depending on the layer, so only the mean of many is a prediction. A state's shares are as the DFT code divides it among the atoms, and another division would give other shares.", "zero_of_the_shifts": "The blank only adds HfO₂ to HfO₂, which should shift nothing, yet its vacuum step lies 0.26 ± 0.05 V from that of the stack with no layer, for an unknown cause. So the zero of these shifts is unsure by about that much, and those from the blank were mostly more negative than the measured ones.", "threshold_shift_of_all_cells_V": {"mean": 0.017, "standard_error": 0.079, "cells": 126, "mean_from_the_stack_with_no_layer": 0.278}, "r2SCAN": {"vacuum_step_hafnia_less_silica_eV": -1.716, "slab_gap_eV": 3.955, "highest_filled_state_shares": {"O": 0.95, "Si": 0.0, "Hf": 0.05, "Al": 0.0, "Ta": 0.0}, "lowest_empty_state_shares": {"O": 0.36, "Si": 0.01, "Hf": 0.09, "Al": 0.0, "Ta": 0.54}, "threshold_shift_V": 0.026, "largest_force_left_eV_per_angstrom": 0.098, "dopants": {"Al": {"effective_coordination_number": 4.26, "oxygen_bond_angstrom": 1.792, "share_of_its_oxygens_on_Si": 0.33, "share_of_its_oxygens_on_Hf": 0.33}, "Ta": {"effective_coordination_number": 4.97, "oxygen_bond_angstrom": 1.936, "share_of_its_oxygens_on_Si": 0.27, "share_of_its_oxygens_on_Hf": 0.46}}, "Si_O_Si_bridges": 42, "oxygens_on_one_Si": 12, "O_O_bonds": 0}, "structure_from_the_learned_potentials": {"cell_angstrom": [10.5, 10.5, 29.0], "elements": "O O O O O O O O O Si O O Si Si O Si Si Si O O O O O O O Si O O O O O Si O O O O O O O O O O Si Si Si O Si O O O Si O O O Si Si O O Si Si Si O Si O Si Si O O Si O Si Si O Hf O O O O O O O Hf Hf O O O Hf Hf O Hf O O O Hf Hf O Hf O O O Hf O O O O O O Hf O O O O Hf O O Hf O Hf Hf O O O O Hf O Hf O O O O O Hf O Hf Hf O Hf Hf O Hf O Hf O O O Al O O O Ta O Ta O O O O O Ta O O Ta Ta Al Ta O O O O O O", "tags": "10010001001010111010110111011000110111100011001000000010111011111011000022212112122111212112221111111212121121222111112212211211122222122122212211111111111111111111111111", "positions_angstrom": [[2.557, 2.52, 10.107], [7.977, 2.748, 6.677], [0.426, 9.484, 7.259], [1.568, 0.861, 14.075], [2.584, 2.646, 5.549], [4.185, 0.449, 6.01], [9.515, 9.741, 5.072], [1.61, 5.826, 9.684], [2.039, 4.202, 7.576], [7.746, 1.691, 7.872], [0.368, 9.339, 11.792], [6.371, 1.012, 7.415], [2.37, 1.113, 9.318], [0.568, 9.525, 5.633], [2.69, 2.894, 15.355], [5.285, 4.997, 9.512], [1.258, 5.444, 11.205], [9.56, 9.828, 8.047], [6.375, 0.043, 10.169], [1.297, 8.131, 5.135], [8.512, 6.063, 9.984], [3.763, 0.339, 9.602], [8.597, 4.931, 5.435], [8.983, 6.809, 12.456], [7.566, 2.188, 9.406], [3.347, 3.263, 11.301], [0.085, 3.268, 6.047], [1.932, 4.094, 17.722], [5.809, 6.214, 10.426], [8.351, 9.051, 7.291], [9.152, 0.88, 7.877], [5.559, 10.349, 6.668], [3.922, 0.662, 14.81], [7.745, 4.48, 12.006], [2.138, 6.81, 7.311], [0.982, 0.545, 9.928], [9.635, 9.262, 9.527], [6.914, 1.976, 12.0], [2.425, 4.507, 11.775], [9.245, 4.48, 8.019], [2.243, 1.184, 7.702], [7.773, 6.522, 7.386], [8.846, 5.518, 11.47], [5.281, 7.48, 11.238], [9.147, 3.828, 6.511], [1.614, 5.299, 5.252], [7.155, 3.284, 12.949], [8.038, 7.598, 5.05], [1.598, 0.23, 5.3], [6.657, 4.666, 8.646], [1.607, 3.85, 6.057], [4.051, 5.562, 8.569], [10.165, 6.702, 6.415], [6.602, 9.758, 5.528], [7.452, 1.183, 10.689], [1.216, 6.734, 5.976], [3.406, 2.365, 12.699], [4.07, 6.918, 12.155], [5.047, 9.869, 9.457], [2.69, 1.112, 6.132], [2.807, 2.857, 17.002], [1.238, 6.751, 12.237], [10.26, 10.249, 10.664], [4.631, 8.556, 10.268], [2.902, 1.804, 14.148], [8.066, 5.465, 8.567], [4.714, 3.83, 10.556], [8.958, 0.669, 11.057], [8.619, 6.443, 6.014], [5.19, 9.317, 7.9], [2.451, 5.576, 8.324], [8.099, 9.102, 5.679], [5.596, 3.959, 22.133], [4.126, 7.459, 23.52], [2.831, 2.212, 23.895], [10.09, 7.137, 18.794], [5.273, 9.209, 23.946], [7.451, 5.796, 20.218], [2.126, 1.592, 17.804], [8.126, 3.96, 21.943], [3.124, 8.005, 15.299], [6.713, 5.709, 22.424], [1.462, 2.212, 22.42], [1.649, 2.049, 20.256], [6.09, 4.112, 18.983], [6.979, 0.18, 18.328], [1.463, 9.211, 22.418], [6.203, 5.746, 17.898], [0.024, 2.209, 23.947], [2.83, 0.544, 19.794], [4.596, 0.777, 18.904], [2.832, 9.214, 23.893], [2.83, 5.715, 23.894], [4.126, 0.459, 23.523], [8.113, 3.853, 19.793], [4.119, 9.302, 20.264], [5.946, 2.174, 18.278], [4.748, 9.158, 17.032], [10.067, 0.593, 18.318], [4.338, 2.991, 17.355], [5.542, 0.054, 15.754], [2.876, 7.461, 21.936], [1.702, 9.274, 19.841], [5.271, 5.708, 23.946], [7.382, 7.521, 18.056], [8.081, 5.712, 23.9], [9.486, 2.278, 20.152], [5.589, 9.33, 18.919], [0.346, 3.962, 22.134], [6.518, 1.695, 16.241], [0.347, 7.461, 22.133], [0.024, 9.211, 23.946], [9.377, 7.46, 23.526], [8.126, 3.062, 14.216], [8.223, 5.186, 17.487], [0.292, 2.477, 18.499], [4.823, 7.219, 18.89], [0.279, 9.248, 18.175], [4.125, 3.958, 23.524], [8.126, 0.461, 21.941], [6.967, 9.066, 20.352], [8.082, 2.212, 23.901], [8.128, 7.46, 21.942], [8.185, 3.27, 16.209], [1.779, 5.977, 20.149], [6.714, 2.211, 22.426], [7.995, 2.584, 18.138], [1.6, 9.698, 16.649], [6.03, 6.493, 14.028], [2.876, 0.461, 21.937], [5.598, 0.461, 22.134], [9.379, 0.459, 23.524], [0.347, 0.461, 22.13], [1.461, 5.712, 22.42], [3.089, 7.591, 19.874], [5.273, 2.21, 23.95], [6.714, 9.21, 22.423], [8.435, 0.605, 19.753], [5.6, 7.46, 22.133], [9.376, 3.96, 23.527], [8.082, 9.213, 23.899], [8.376, 7.611, 19.895], [2.874, 3.961, 21.939], [0.023, 5.711, 23.948], [8.909, 9.045, 13.519], [10.25, 8.083, 12.788], [8.263, 6.848, 15.108], [0.223, 6.031, 16.615], [10.068, 2.96, 16.673], [7.44, 8.004, 13.696], [6.882, 2.109, 20.31], [9.041, 6.889, 16.763], [4.71, 6.178, 16.551], [6.504, 8.147, 12.043], [2.317, 7.27, 17.966], [5.694, 3.766, 13.552], [10.171, 4.463, 19.129], [1.914, 9.604, 14.791], [10.299, 4.789, 11.364], [3.331, 5.575, 14.344], [0.96, 5.64, 18.396], [2.766, 7.207, 13.442], [3.746, 7.602, 16.879], [5.155, 5.138, 14.782], [0.811, 8.168, 14.248], [2.99, 9.075, 13.208], [6.483, 9.3, 14.667], [9.474, 8.713, 16.793], [6.373, 4.468, 16.15], [9.463, 9.327, 19.904]]}, "structure_after_r2SCAN": {"cell_angstrom": [10.5, 10.5, 29.0], "elements": "O O O O O O O O O Si O O Si Si O Si Si Si O O O O O O O Si O O O O O Si O O O O O O O O O O Si Si Si O Si O O O Si O O O Si Si O O Si Si Si O Si O Si Si O O Si O Si Si O Hf O O O O O O O Hf Hf O O O Hf Hf O Hf O O O Hf Hf O Hf O O O Hf O O O O O O Hf O O O O Hf O O Hf O Hf Hf O O O O Hf O Hf O O O O O Hf O Hf Hf O Hf Hf O Hf O Hf O O O Al O O O Ta O Ta O O O O O Ta O O Ta Ta Al Ta O O O O O O", "tags": "10010001001010111010110111011000110111100011001000000010111011111011000022212112122111212112221111111212121121222111112212211211122222122122212211111111111111111111111111", "positions_angstrom": [[2.611, 2.544, 10.075], [7.977, 2.748, 6.677], [0.426, 9.484, 7.259], [1.806, 0.902, 14.047], [2.584, 2.646, 5.549], [4.185, 0.449, 6.01], [9.515, 9.741, 5.072], [1.648, 5.826, 9.702], [2.039, 4.202, 7.576], [7.746, 1.691, 7.872], [0.481, 9.321, 11.743], [6.371, 1.012, 7.415], [2.399, 1.124, 9.31], [0.568, 9.525, 5.633], [2.993, 2.951, 15.258], [5.303, 5.031, 9.493], [1.332, 5.424, 11.223], [9.56, 9.828, 8.047], [6.412, 0.05, 10.164], [1.297, 8.131, 5.135], [8.561, 6.065, 9.971], [3.794, 0.356, 9.598], [8.597, 4.931, 5.435], [9.102, 6.811, 12.43], [7.591, 2.193, 9.408], [3.431, 3.267, 11.259], [0.085, 3.268, 6.047], [2.275, 4.196, 17.611], [5.87, 6.261, 10.358], [8.351, 9.051, 7.291], [9.152, 0.88, 7.877], [5.559, 10.349, 6.668], [4.193, 0.694, 14.718], [7.812, 4.49, 11.972], [2.138, 6.81, 7.311], [1.01, 0.575, 9.922], [9.664, 9.259, 9.523], [7.005, 1.97, 12.011], [2.495, 4.48, 11.792], [9.245, 4.48, 8.019], [2.243, 1.184, 7.702], [7.773, 6.522, 7.386], [8.925, 5.519, 11.446], [5.382, 7.505, 11.22], [9.147, 3.828, 6.511], [1.614, 5.299, 5.252], [7.306, 3.278, 12.938], [8.038, 7.598, 5.05], [1.598, 0.23, 5.3], [6.657, 4.666, 8.646], [1.607, 3.85, 6.057], [4.051, 5.562, 8.569], [10.165, 6.702, 6.415], [6.602, 9.758, 5.528], [7.506, 1.176, 10.682], [1.216, 6.734, 5.976], [3.603, 2.352, 12.615], [4.209, 6.876, 12.147], [5.074, 9.884, 9.458], [2.69, 1.112, 6.132], [3.137, 2.949, 16.9], [1.343, 6.73, 12.252], [10.315, 10.24, 10.651], [4.676, 8.587, 10.3], [3.154, 1.824, 14.084], [8.066, 5.465, 8.567], [4.778, 3.865, 10.542], [9.006, 0.649, 11.055], [8.619, 6.443, 6.014], [5.19, 9.317, 7.9], [2.451, 5.576, 8.324], [8.099, 9.102, 5.679], [5.98, 4.072, 22.042], [4.51, 7.572, 23.429], [3.215, 2.325, 23.804], [10.439, 7.227, 18.734], [5.657, 9.322, 23.855], [7.784, 5.907, 20.134], [2.476, 1.684, 17.704], [8.51, 4.073, 21.852], [3.386, 8.084, 15.212], [7.097, 5.822, 22.332], [1.846, 2.325, 22.329], [2.012, 2.144, 20.164], [6.413, 4.204, 18.933], [7.316, 0.271, 18.223], [1.847, 9.324, 22.327], [6.534, 5.846, 17.872], [0.408, 2.322, 23.856], [3.19, 0.637, 19.705], [4.939, 0.872, 18.774], [3.216, 9.326, 23.802], [3.214, 5.828, 23.803], [4.51, 0.572, 23.432], [8.465, 3.968, 19.684], [4.47, 9.412, 20.163], [6.269, 2.288, 18.183], [5.045, 9.218, 16.968], [10.397, 0.7, 18.224], [4.672, 3.121, 17.22], [5.81, 0.141, 15.694], [3.26, 7.574, 21.844], [2.056, 9.378, 19.742], [5.655, 5.821, 23.854], [7.717, 7.639, 17.992], [8.465, 5.825, 23.808], [9.825, 2.388, 20.038], [5.95, 9.413, 18.83], [0.73, 4.074, 22.042], [6.81, 1.77, 16.149], [0.731, 7.574, 22.042], [0.409, 9.324, 23.855], [9.761, 7.573, 23.434], [8.37, 3.081, 14.132], [8.562, 5.286, 17.488], [0.643, 2.57, 18.41], [5.207, 7.29, 18.884], [0.605, 9.355, 18.102], [4.509, 4.071, 23.432], [8.51, 0.573, 21.85], [7.327, 9.18, 20.268], [8.466, 2.325, 23.809], [8.512, 7.572, 21.85], [8.517, 3.342, 16.117], [2.135, 6.075, 20.066], [7.098, 2.324, 22.334], [8.299, 2.685, 18.036], [1.924, 9.759, 16.583], [6.271, 6.452, 13.967], [3.26, 0.574, 21.846], [5.982, 0.574, 22.042], [9.763, 0.572, 23.433], [0.732, 0.573, 22.038], [1.845, 5.825, 22.328], [3.453, 7.686, 19.792], [5.657, 2.322, 23.859], [7.098, 9.323, 22.332], [8.773, 0.713, 19.65], [5.984, 7.572, 22.041], [9.76, 4.073, 23.436], [8.466, 9.326, 23.807], [8.729, 7.72, 19.816], [3.258, 4.074, 21.848], [0.407, 5.824, 23.857], [9.093, 9.051, 13.481], [10.42, 8.059, 12.765], [8.486, 6.916, 15.094], [0.538, 6.129, 16.545], [10.394, 3.057, 16.593], [7.617, 8.019, 13.64], [7.238, 2.203, 20.214], [9.351, 6.982, 16.705], [5.033, 6.282, 16.523], [6.623, 8.159, 12.011], [2.676, 7.35, 17.892], [5.874, 3.729, 13.621], [10.524, 4.559, 19.045], [2.121, 9.628, 14.708], [10.37, 4.775, 11.366], [3.559, 5.635, 14.388], [1.31, 5.736, 18.312], [2.918, 7.19, 13.431], [4.045, 7.704, 16.77], [5.391, 5.151, 14.81], [0.987, 8.181, 14.242], [3.142, 9.062, 13.117], [6.681, 9.342, 14.606], [9.8, 8.8, 16.734], [6.718, 4.569, 16.13], [9.806, 9.434, 19.81]]}, "run_times": ["melt and quench of 2 cells with the learned potential PET-MAD, 64 runs (170 atoms): 2,696 to 5,265 s each on 4 vCPUs (AMD EPYC, Intel Xeon).", "r²SCAN relaxation, 128 runs (170 atoms): 122 to 1,030 s each on 16 vCPUs (AMD EPYC, Intel Xeon).", "HSE06 single point, 4 runs (170 atoms): 577 to 1,175 s each on 16 vCPUs (Intel Xeon)."]}